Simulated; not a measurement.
{"material": "amorphous SiO₂/largely crystalline HfO₂ with an oxide layer of 50% P and 50% Zr", "family": "dipole layers between amorphous silica and largely crystalline hafnia", "design": {"dopant": "Zr", "codopant": "P", "share": 50}, "added_cations_1e14_per_cm2": {"P": 3.63, "Zr": 3.63}, "method": "Learned potentials made this structure. NEP89 quenched the two films, and PET-MAD relaxed them, and then, with every mass set to 25 u, melted the middle of the stack at 5000 K, held it at 3200 K for 4.5 ps, cooled it to 1400 K in 9 ps and then to 100 K, and relaxed it. r²SCAN at 500 eV (PAW, Γ point, dipole correction) then relaxed it for up to 12 steps, towards 0.12 eV/Å. Atoms tagged 0 stayed where the potentials put them, and those tagged 2 moved as one body. The undoped stacks' and crystalline oxides' values were calculated beforehand in the DFT code, with the same PAW files. A threshold shift is the vacuum step of a blank, which is the same stack with a layer of HfO₂, less this stack's. In trials with P alone, no chain of bonds joined the silica to the hafnia in 3 of 16 cells. The shift of such a cell is that of two separate faces with the oxide between them, and not of a bonded gate stack.", "check_against_measurements": "This method missed its check: for six elements, differences between mean shifts were 0.32 V off, where 0.25 was allowed and predicting no change gives 0.44. That supports a large change's direction, and not its size. The other quantities are unchecked. No measured shift was compared for P. No measured shift was compared for Zr.", "limits": "There is no silicon channel, gate metal or fixed charge, and the layer was put at the interface by hand. The potentials have no explicit long-range electrostatics. PET-MAD's energies favour large dipoles more than r²SCAN's do, so it probably exaggerates differences between layers. The slab's free faces can set its gap. The melt's height is fixed by an assumed volume for each oxide, which the added thickness mostly repeats.", "note": "This is one small glass. Its step scatters from glass to glass by 0.6 to 1.2 V, depending on the layer, so only the mean of many is a prediction. A state's shares are as the DFT code divides it among the atoms, and another division would give other shares.", "zero_of_the_shifts": "The blank only adds HfO₂ to HfO₂, which should shift nothing, yet its vacuum step lies 0.26 ± 0.05 V from that of the stack with no layer, for an unknown cause. So the zero of these shifts is unsure by about that much, and those from the blank were mostly more negative than the measured ones.", "threshold_shift_of_all_cells_V": {"mean": -0.347, "standard_error": 0.082, "cells": 127, "mean_from_the_stack_with_no_layer": -0.082}, "r2SCAN": {"vacuum_step_hafnia_less_silica_eV": -0.501, "slab_gap_eV": 4.148, "highest_filled_state_shares": {"O": 0.95, "Si": 0.0, "Hf": 0.05, "P": 0.0, "Zr": 0.0}, "lowest_empty_state_shares": {"O": 0.31, "Si": 0.0, "Hf": 0.05, "P": 0.02, "Zr": 0.62}, "threshold_shift_V": -0.273, "largest_force_left_eV_per_angstrom": 0.112, "dopants": {"P": {"effective_coordination_number": 3.94, "oxygen_bond_angstrom": 1.544, "share_of_its_oxygens_on_Si": 0.12, "share_of_its_oxygens_on_Hf": 0.44}, "Zr": {"effective_coordination_number": 5.3, "oxygen_bond_angstrom": 2.107, "share_of_its_oxygens_on_Si": 0.16, "share_of_its_oxygens_on_Hf": 0.47}}, "Si_O_Si_bridges": 46, "oxygens_on_one_Si": 4, "O_O_bonds": 0}, "structure_from_the_learned_potentials": {"cell_angstrom": [10.5, 10.5, 30.0], "elements": "O O O O O O Si O O O O Si O Si O O O O O O Si Si O O O Si O O Si Si O O Si O O O Si Si O O O Si O Si O Si O O O O O Si Si Si O O Si Si O Si O Si O Si O O O Si O O O Si O O O Hf O O O Hf Hf Hf O O O Hf Hf O O O O O O O O O O O Hf O O Hf O Hf O Hf O O Hf Hf O O Hf O O Hf Hf Hf O O O O O Hf Hf Hf O O O O O O Hf O O O Hf Hf O O Hf Hf O O O O P O P O Zr O Zr O O O P Zr O O O O O O O O Zr P O O", "tags": "10001101011011010100010001101011110100110100101110011000110110110010001012112222121121221212222111111221211221212112211222212111121221121112221211111111111111111111111111", "positions_angstrom": [[0.084, 5.377, 12.624], [0.661, 9.747, 8.315], [6.392, 0.08, 6.05], [7.056, 6.276, 7.94], [9.168, 0.766, 11.879], [6.616, 4.275, 9.711], [3.548, 4.322, 8.561], [3.728, 3.766, 17.52], [1.014, 5.761, 5.692], [0.998, 0.1, 12.941], [4.092, 6.004, 12.643], [2.032, 4.522, 5.991], [2.38, 4.212, 11.983], [6.355, 9.267, 10.1], [0.21, 8.219, 6.197], [8.627, 1.95, 9.557], [8.786, 9.761, 7.039], [3.664, 5.267, 9.921], [6.623, 9.384, 8.464], [3.448, 2.837, 9.209], [7.683, 5.137, 8.87], [3.577, 9.668, 11.473], [4.848, 4.446, 7.592], [6.923, 8.059, 6.114], [3.56, 4.6, 5.339], [10.311, 6.018, 9.653], [4.965, 3.758, 11.683], [0.083, 6.417, 8.103], [1.576, 10.206, 9.576], [8.781, 2.547, 8.064], [6.951, 7.937, 10.88], [2.859, 1.978, 14.562], [1.624, 9.164, 13.484], [2.155, 9.205, 10.71], [0.452, 0.403, 5.936], [0.336, 2.714, 12.157], [10.4, 6.648, 6.493], [6.131, 1.59, 6.617], [0.521, 4.63, 10.164], [8.679, 7.252, 12.683], [1.228, 3.154, 5.542], [0.797, 4.205, 11.74], [7.602, 1.926, 7.176], [0.953, 1.858, 6.503], [0.132, 7.18, 10.75], [5.069, 4.354, 5.985], [8.718, 5.826, 9.881], [4.791, 9.152, 10.534], [7.318, 2.652, 11.685], [2.431, 1.623, 7.112], [10.278, 2.245, 7.557], [0.25, 1.111, 11.889], [7.995, 1.371, 10.94], [3.51, 1.493, 8.304], [5.62, 2.829, 5.665], [5.017, 1.381, 7.77], [7.158, 6.98, 12.201], [6.512, 3.997, 11.311], [8.871, 6.285, 6.007], [3.77, 4.827, 11.52], [0.81, 0.878, 10.378], [7.275, 6.494, 6.348], [7.005, 5.375, 12.0], [10.231, 6.945, 12.332], [2.263, 4.556, 7.603], [8.531, 4.134, 7.932], [6.966, 0.155, 10.683], [10.399, 9.663, 6.869], [6.222, 5.468, 5.593], [3.064, 0.186, 9.114], [0.615, 7.956, 13.222], [7.186, 9.444, 6.929], [0.56, 9.468, 20.372], [3.999, 10.28, 24.649], [4.322, 8.697, 17.465], [9.472, 8.303, 20.495], [9.235, 2.633, 22.647], [7.495, 7.84, 24.603], [7.501, 10.282, 24.652], [5.746, 3.881, 24.231], [5.673, 2.966, 20.556], [7.498, 1.222, 23.126], [7.43, 4.004, 20.721], [7.657, 9.24, 20.662], [3.996, 2.587, 24.598], [0.584, 0.057, 18.754], [4.001, 6.467, 23.126], [9.248, 0.103, 22.838], [1.508, 9.251, 17.633], [3.995, 5.03, 24.657], [1.877, 4.253, 15.512], [2.241, 2.627, 22.646], [0.501, 5.027, 24.661], [9.243, 7.881, 22.646], [5.75, 0.104, 22.834], [9.498, 4.388, 19.444], [9.169, 9.903, 18.716], [7.491, 1.429, 20.955], [2.404, 2.578, 20.548], [9.236, 6.939, 18.957], [1.847, 4.368, 19.693], [5.75, 9.132, 24.224], [5.744, 2.63, 22.643], [3.688, 5.403, 19.23], [7.496, 5.032, 24.661], [9.079, 2.758, 20.535], [4.277, 6.765, 20.624], [0.491, 2.585, 24.602], [9.245, 3.882, 24.236], [5.899, 8.057, 20.587], [5.75, 5.351, 22.842], [4.051, 1.472, 21.037], [7.498, 6.47, 23.131], [3.974, 3.98, 20.72], [6.371, 7.723, 16.168], [2.252, 9.129, 24.224], [0.502, 6.464, 23.129], [7.406, 0.248, 19.237], [3.156, 8.9, 12.888], [2.257, 7.876, 22.639], [7.49, 2.589, 24.604], [4.005, 7.838, 24.597], [9.249, 5.355, 22.849], [4.333, 0.411, 18.393], [3.998, 1.218, 23.124], [0.501, 5.836, 19.207], [0.321, 6.674, 21.002], [7.405, 6.67, 20.956], [8.651, 1.969, 18.697], [0.506, 7.835, 24.596], [5.467, 9.768, 19.605], [2.249, 5.349, 22.839], [9.249, 9.134, 24.229], [0.447, 1.816, 20.743], [7.635, 4.492, 17.342], [0.499, 10.276, 24.655], [7.688, 5.482, 19.283], [2.426, 7.86, 16.589], [2.503, 1.24, 18.906], [2.246, 0.101, 22.835], [0.497, 1.217, 23.128], [2.247, 3.881, 24.232], [2.123, 9.392, 15.021], [5.75, 7.88, 22.639], [5.674, 1.793, 18.952], [8.104, 1.723, 15.867], [5.475, 7.61, 17.319], [6.017, 7.292, 13.387], [6.637, 1.244, 15.985], [2.178, 6.642, 18.322], [2.442, 2.469, 16.5], [5.343, 5.23, 14.799], [9.248, 3.118, 17.011], [3.848, 7.238, 14.848], [0.526, 1.965, 17.136], [4.549, 6.311, 17.32], [0.632, 5.053, 15.886], [3.865, 0.406, 14.322], [6.308, 7.383, 18.645], [5.699, 4.704, 18.983], [3.952, 0.559, 12.224], [5.947, 0.585, 14.773], [9.87, 4.406, 15.287], [6.514, 0.281, 17.202], [0.958, 6.562, 15.787], [5.836, 2.557, 16.196], [5.588, 4.427, 16.799], [4.811, 6.439, 14.002], [3.722, 0.775, 16.54], [0.29, 4.746, 17.39]]}, "structure_after_r2SCAN": {"cell_angstrom": [10.5, 10.5, 30.0], "elements": "O O O O O O Si O O O O Si O Si O O O O O O Si Si O O O Si O O Si Si O O Si O O O Si Si O O O Si O Si O Si O O O O O Si Si Si O O Si Si O Si O Si O Si O O O Si O O O Si O O O Hf O O O Hf Hf Hf O O O Hf Hf O O O O O O O O O O O Hf O O Hf O Hf O Hf O O Hf Hf O O Hf O O Hf Hf Hf O O O O O Hf Hf Hf O O O O O O Hf O O O Hf Hf O O Hf Hf O O O O P O P O Zr O Zr O O O P Zr O O O O O O O O Zr P O O", "tags": "10001101011011010100010001101011110100110100101110011000110110110010001012112222121121221212222111111221211221212112211222212111121221121112221211111111111111111111111111", "positions_angstrom": [[0.204, 5.493, 12.545], [0.661, 9.747, 8.315], [6.392, 0.08, 6.05], [7.056, 6.276, 7.94], [9.166, 0.79, 11.832], [6.609, 4.285, 9.706], [3.548, 4.322, 8.561], [3.858, 3.894, 17.096], [1.014, 5.761, 5.692], [1.024, 0.226, 12.819], [4.039, 6.136, 12.446], [2.032, 4.522, 5.991], [2.409, 4.174, 11.91], [6.381, 9.26, 10.076], [0.21, 8.219, 6.197], [8.605, 1.96, 9.553], [8.786, 9.761, 7.039], [3.664, 5.3, 9.869], [6.623, 9.384, 8.464], [3.448, 2.837, 9.209], [7.683, 5.137, 8.87], [3.603, 9.731, 11.276], [4.848, 4.446, 7.592], [6.923, 8.059, 6.114], [3.56, 4.6, 5.339], [10.306, 6.041, 9.639], [4.975, 3.823, 11.682], [0.083, 6.417, 8.103], [1.554, 10.234, 9.556], [8.781, 2.547, 8.064], [7.063, 7.944, 10.767], [2.909, 2.069, 14.183], [1.654, 9.306, 13.332], [2.13, 9.202, 10.649], [0.452, 0.403, 5.936], [0.268, 2.802, 12.086], [10.4, 6.648, 6.493], [6.131, 1.59, 6.617], [0.548, 4.671, 10.119], [8.723, 7.286, 12.644], [1.228, 3.154, 5.542], [0.831, 4.262, 11.69], [7.602, 1.926, 7.176], [0.953, 1.858, 6.503], [0.11, 7.256, 10.669], [5.069, 4.354, 5.985], [8.722, 5.814, 9.881], [4.815, 9.07, 10.446], [7.299, 2.664, 11.683], [2.431, 1.623, 7.112], [10.278, 2.245, 7.557], [0.228, 1.206, 11.801], [7.962, 1.383, 10.931], [3.51, 1.493, 8.304], [5.62, 2.829, 5.665], [5.017, 1.381, 7.77], [7.226, 7.01, 12.102], [6.522, 4.026, 11.309], [8.871, 6.285, 6.007], [3.766, 4.857, 11.456], [0.803, 0.949, 10.298], [7.275, 6.494, 6.348], [7.065, 5.397, 11.974], [10.276, 7.036, 12.261], [2.263, 4.556, 7.603], [8.531, 4.134, 7.932], [6.943, 0.159, 10.677], [10.399, 9.663, 6.869], [6.222, 5.468, 5.593], [3.064, 0.186, 9.114], [0.659, 8.091, 13.085], [7.186, 9.444, 6.929], [0.616, 9.747, 19.97], [4.145, 10.488, 24.121], [4.473, 8.819, 17.04], [9.598, 8.499, 19.979], [9.381, 2.841, 22.12], [7.641, 8.048, 24.076], [7.647, 10.49, 24.124], [5.892, 4.089, 23.704], [5.839, 3.158, 20.033], [7.644, 1.43, 22.599], [7.572, 4.187, 20.228], [7.798, 9.454, 20.161], [4.142, 2.795, 24.071], [0.668, 0.307, 18.333], [4.147, 6.675, 22.598], [9.394, 0.311, 22.31], [1.737, 9.48, 17.393], [4.141, 5.238, 24.129], [1.988, 4.381, 15.074], [2.387, 2.835, 22.119], [0.647, 5.235, 24.134], [9.389, 8.089, 22.118], [5.896, 0.312, 22.307], [9.67, 4.641, 19.129], [9.304, 10.046, 18.185], [7.613, 1.629, 20.422], [2.533, 2.807, 20.043], [9.396, 7.122, 18.422], [1.997, 4.601, 19.29], [5.896, 9.34, 23.696], [5.89, 2.838, 22.116], [3.844, 5.599, 18.827], [7.642, 5.24, 24.133], [9.222, 2.95, 20.036], [4.442, 6.964, 20.174], [0.637, 2.793, 24.074], [9.391, 4.09, 23.708], [6.07, 8.265, 20.083], [5.896, 5.559, 22.314], [4.181, 1.619, 20.435], [7.644, 6.678, 22.604], [4.134, 4.152, 20.272], [6.481, 7.848, 15.696], [2.398, 9.337, 23.697], [0.648, 6.672, 22.601], [7.559, 0.427, 18.706], [3.211, 9.095, 12.767], [2.403, 8.084, 22.112], [7.636, 2.797, 24.077], [4.151, 8.046, 24.069], [9.395, 5.563, 22.322], [4.418, 0.642, 18.042], [4.144, 1.426, 22.596], [0.638, 6.03, 18.74], [0.472, 6.918, 20.492], [7.584, 6.883, 20.443], [8.851, 2.135, 18.197], [0.652, 8.043, 24.068], [5.627, 9.967, 19.114], [2.396, 5.557, 22.311], [9.395, 9.342, 23.702], [0.591, 2.006, 20.22], [7.792, 4.556, 16.922], [0.645, 10.484, 24.127], [7.865, 5.659, 18.799], [2.568, 8.049, 16.297], [2.568, 1.57, 18.34], [2.392, 0.309, 22.308], [0.643, 1.425, 22.601], [2.393, 4.089, 23.704], [2.162, 9.561, 14.844], [5.897, 8.088, 22.112], [5.821, 2.01, 18.391], [8.237, 1.795, 15.284], [5.621, 7.737, 16.87], [5.992, 7.416, 13.13], [6.762, 1.34, 15.467], [2.355, 6.825, 17.943], [2.536, 2.598, 16.106], [5.366, 5.339, 14.492], [9.349, 3.165, 16.401], [3.869, 7.376, 14.604], [0.592, 2.042, 16.567], [4.729, 6.428, 16.934], [0.775, 5.177, 15.54], [3.953, 0.511, 13.998], [6.5, 7.554, 18.168], [5.847, 4.862, 18.553], [3.996, 0.671, 11.882], [6.058, 0.651, 14.286], [9.986, 4.582, 14.921], [6.699, 0.415, 16.705], [1.071, 6.687, 15.501], [6.001, 2.674, 15.651], [5.709, 4.49, 16.429], [4.814, 6.564, 13.764], [3.908, 0.944, 16.151], [0.474, 4.767, 17.021]]}, "run_times": ["melt and quench of 2 cells with the learned potential PET-MAD, 64 runs (170 atoms): 2,089 to 5,265 s each on 4 vCPUs (AMD EPYC, Intel Xeon).", "r²SCAN relaxation, 128 runs (170 atoms): 126 to 1,198 s each on 16 vCPUs (AMD EPYC, Intel Xeon).", "HSE06 single point, 4 runs (170 atoms): 763 to 935 s each on 16 vCPUs (Intel Xeon)."]}